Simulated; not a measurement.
{"material": "Fd-3m Ti₂C(100) on Im-3m Nb(110)", "family": "joints between two conductors", "design": {"substrate": "Nb", "film": "Ti2C", "fit": 1}, "method": "One abrupt interface between two stoichiometric slabs in vacuum, at 0 K, with the film strained to the substrate. Indices are on the axes of each space group's standard setting. Each crystal was relaxed beforehand in r²SCAN+rVV10 in VASP. The learned potential PET-MAD ranked its faces and endings, and with D3 chose the arrangement, and but for magnetic metals and some other magnets set the film's thinning and inner displacements and each slab's far face, which DFT holds as they are. r²SCAN+rVV10 in our DFT code (PAW, 480 eV, dipole correction) relaxed up to 6 Å on each side of the interface, and the same atoms of each slab alone, for up to three pairs of endings. The values are those of the pair with the highest work of separation less the cost of its two cuts, which is the potential's less what the bare slabs gain in DFT.", "check_against_measurements": {"summary": "The works were compared with published values for 30 pairs. The 6 pairs of solid elements, whose values rest on estimated surface energies, were 0.27 J/m² off (root mean square), but the 24 of a metal on a carbide, nitride or boride, mostly measured as liquid drops and then raised by 28% (the median by which the solid metals' calculated surface energies exceed their liquids' measured surface tensions), were 1.3 J/m² too high on average, and their differences hardly beat predicting none (1.15 against 1.26 J/m²). The work functions of 41 faces, nearly all of elements, were 0.31 eV off, and 0.11 eV too low on average. Works between other compounds, and the distance, are unchecked. About a fifth of the library was added after this comparison: most of its magnets, ordered alloys and semimetals, every crystal of over 24 atoms, and those with Pr, Nd or a noble gas.", "properties": {"work of separation": {"bar": "missed, with an error in a change of 1.18 J/m², against a bar of 0.45 and 1.44 for predicting no change", "least_change_taken_as_resolved": "1.45 J/m²"}, "contact potential": {"bar": "missed, with an error in a change of 0.41 eV, against a bar of 0.30 and 0.82 for predicting no change", "least_change_taken_as_resolved": "0.45 eV"}}}, "warnings": ["Nothing tests how far the two crystals would react in time, or whether this interface could be grown. Other faces, endings or oxygen contents can give very different values."], "substrate": {"formula": "Nb", "space_group": "Im-3m", "lattice_lengths_A": [3.294, 3.294, 3.294], "face": "(110)", "cells_in_the_ending": 1, "outer_planes_before_relaxing": "Nb, Nb at 2.3 Å", "bare_work_function_eV": 4.69}, "film": {"formula": "Ti2C", "space_group": "Fd-3m", "lattice_lengths_A": [8.612, 8.612, 8.612], "face": "(100)", "cells_in_the_ending": 1, "outer_planes_before_relaxing": "Ti₄C₂, Ti₄C₂ at 2.2 Å", "on_the_relaxed_bare_face": "each element's outermost atom lies at a depth of 0.0 Å for C and 0.1 Å for Ti", "note": "The lattice lengths are the unstrained crystal's, and the bare levels the strained film's.", "bare_work_function_eV": 3.82}, "fit": "3 cells of Ti₂C(100) on 15 of Nb(110), with [001] along [1-15], in 115.1 Å² and 183 atoms; the film is strained by +4.8% and −1.2% in the plane and −2.0% along its normal", "values": {"work_of_separation_J_per_m2": 3.62, "shortest_distance_across_A": 2.19, "contact_potential_eV": -0.86}, "standard_errors": {}, "definitions": {"work_of_separation_J_per_m2": "The energy to part the interface into two relaxed slabs, with the film still strained.", "shortest_distance_across_A": "The shortest distance between an atom of the substrate and one of the film.", "contact_potential_eV": "The film's work function less the substrate's, on the bare faces that join."}, "search": ["the learned potential PET-MAD, with D3's dispersion, relaxed 32 placings, and has a work of separation of 4.08 J/m² for this one", "Ti₂C ends, before relaxing and in one cell of its face, in Ti₄C₂, Ti₄C₂ at 2.2 Å"], "other_endings": [], "bonding": "shortest distance across 2.19 Å (C–Nb, the film's atom first); contacts within 1.17 times their covalent radii and 0.7 Å of both atoms' shortest: C–Nb 8.7 per nm² at 2.19–2.69 Å, Ti–Nb 23.5 per nm² at 2.52–3.47 Å", "structure": {"cell_A": [[-2.853, -8.069, 0.0], [11.412, -8.069, 0.0], [0.0, 0.0, 35.84]], "symbols": "Nb Nb Nb Nb Nb Nb Nb Nb Nb Nb Nb Nb Nb Nb Nb Nb Nb Nb Nb Nb Nb Nb Nb Nb Nb Nb Nb Nb Nb Nb Nb Nb Nb Nb Nb Nb Nb Nb Nb Nb Nb Nb Nb Nb Nb Nb Nb Nb Nb Nb Nb Nb Nb Nb Nb Nb Nb Nb Nb Nb Nb Nb Nb Nb Nb Nb Nb Nb Nb Nb Nb Nb Nb Nb Nb Ti Ti C C Ti Ti Ti Ti C C Ti Ti Ti Ti C C Ti Ti Ti Ti C C Ti Ti Ti Ti C C Ti Ti Ti Ti C C Ti Ti Ti Ti C C Ti Ti Ti Ti C C Ti Ti Ti Ti C C Ti Ti Ti Ti C C Ti Ti Ti Ti C C Ti Ti Ti Ti C C Ti Ti Ti Ti C C Ti Ti Ti Ti C C Ti Ti Ti Ti C C Ti Ti Ti Ti C C Ti Ti Ti Ti C C Ti Ti Ti Ti C C Ti Ti", "substrate_atoms": 75, "positions_from_the_learned_potential_A": [[-0.0, -8.07, 6.93], [0.95, -6.73, 9.16], [0.0, -8.07, 11.51], [0.94, -6.8, 13.8], [-0.01, -8.41, 16.03], [-0.95, -5.38, 6.93], [-0.0, -4.04, 9.16], [-0.95, -5.38, 11.51], [-0.01, -4.02, 13.75], [-0.92, -5.35, 16.08], [3.8, -10.76, 6.93], [4.75, -9.42, 9.16], [3.8, -10.76, 11.51], [4.74, -9.42, 13.87], [3.65, -10.73, 16.29], [2.85, -8.07, 6.93], [3.8, -6.73, 9.16], [2.85, -8.07, 11.51], [3.81, -6.81, 13.89], [2.67, -8.14, 16.24], [1.9, -5.38, 6.93], [2.85, -4.04, 9.16], [1.9, -5.38, 11.51], [2.85, -4.16, 13.79], [1.68, -5.57, 16.13], [0.95, -2.69, 6.93], [1.9, -1.35, 9.16], [0.95, -2.69, 11.51], [1.93, -1.4, 13.77], [0.84, -2.66, 15.92], [11.41, -8.07, 6.93], [-1.9, -6.73, 9.16], [0.0, 0.0, 11.51], [-1.89, -6.7, 13.8], [-2.67, -7.77, 16.11], [7.61, -13.45, 6.93], [8.56, -12.11, 9.16], [7.61, -13.45, 11.51], [8.57, -12.01, 13.83], [7.8, -13.12, 16.16], [6.65, -10.76, 6.93], [7.61, -9.42, 9.16], [6.66, -10.76, 11.51], [7.62, -9.32, 13.86], [6.77, -10.62, 16.18], [5.7, -8.07, 6.93], [6.65, -6.73, 9.16], [5.71, -8.07, 11.51], [6.7, -6.67, 13.88], [5.79, -8.16, 16.19], [4.75, -5.38, 6.93], [5.7, -4.04, 9.16], [4.75, -5.38, 11.51], [5.69, -4.1, 13.88], [4.72, -5.7, 16.24], [3.8, -2.69, 6.93], [1.9, -9.42, 9.16], [3.8, -2.69, 11.51], [1.91, -9.52, 13.85], [3.61, -3.14, 16.22], [9.51, -10.76, 6.93], [10.46, -9.42, 9.16], [9.51, -10.76, 11.51], [10.44, -9.32, 13.79], [9.65, -10.5, 16.13], [8.56, -8.07, 6.93], [9.51, -6.73, 9.16], [8.56, -8.07, 11.51], [6.68, -14.66, 13.83], [8.8, -7.8, 16.27], [7.61, -5.38, 6.93], [5.7, -12.11, 9.16], [7.61, -5.38, 11.51], [5.69, -12.03, 13.89], [4.82, -13.27, 16.29], [4.95, -6.35, 28.63], [1.78, -7.74, 28.62], [5.5, -4.36, 28.91], [1.23, -9.73, 28.91], [0.37, -5.05, 28.78], [3.51, -3.66, 28.78], [1.3, -9.79, 26.69], [5.43, -4.3, 26.69], [3.38, -3.68, 26.75], [0.5, -5.03, 26.75], [2.58, -5.63, 26.77], [1.3, -3.08, 26.77], [0.64, -5.01, 24.68], [3.24, -3.7, 24.68], [1.22, -3.01, 24.68], [2.66, -5.7, 24.68], [4.67, -6.39, 24.67], [2.06, -7.7, 24.67], [2.72, -5.76, 22.59], [1.15, -2.95, 22.59], [10.5, -10.42, 22.6], [-0.92, -9.06, 22.59], [1.14, -9.65, 22.63], [5.58, -4.42, 22.65], [-0.78, -9.05, 20.52], [10.36, -10.43, 20.54], [5.52, -4.35, 20.57], [1.25, -9.72, 20.55], [0.41, -5.04, 20.37], [3.5, -3.65, 20.48], [9.87, -12.35, 18.43], [5.51, -4.25, 18.51], [3.46, -3.65, 18.38], [0.57, -5.06, 18.17], [2.73, -5.65, 18.54], [1.39, -3.1, 18.42], [7.8, -11.73, 28.63], [4.64, -13.12, 28.62], [8.35, -9.74, 28.91], [6.94, -7.04, 28.91], [3.22, -10.43, 28.78], [6.36, -9.04, 28.78], [7.0, -7.1, 26.69], [8.28, -9.68, 26.69], [6.23, -9.06, 26.75], [3.35, -10.41, 26.75], [5.43, -11.0, 26.77], [4.15, -8.46, 26.77], [3.49, -10.39, 24.68], [6.09, -9.08, 24.68], [4.08, -8.39, 24.68], [5.51, -11.08, 24.68], [7.52, -11.77, 24.67], [4.92, -13.08, 24.67], [5.59, -11.15, 22.59], [4.0, -8.31, 22.6], [1.92, -7.7, 22.6], [4.79, -6.37, 22.62], [6.86, -6.99, 22.65], [8.43, -9.81, 22.63], [4.92, -6.34, 20.57], [1.81, -7.72, 20.54], [8.33, -9.75, 20.55], [6.92, -7.06, 20.57], [3.27, -10.42, 20.55], [6.32, -9.05, 20.5], [1.4, -9.75, 18.48], [8.22, -9.67, 18.49], [6.19, -9.1, 18.29], [3.44, -10.39, 18.47], [5.44, -11.1, 18.56], [4.19, -8.44, 18.58], [-0.76, -9.04, 28.63], [10.34, -10.43, 28.62], [-0.21, -7.05, 28.91], [9.79, -12.42, 28.91], [8.93, -7.74, 28.78], [-2.2, -6.35, 28.78], [-1.56, -4.41, 26.69], [-0.27, -6.99, 26.69], [9.08, -14.44, 26.75], [9.06, -7.72, 26.75], [11.13, -8.32, 26.77], [7.01, -13.84, 26.77], [9.2, -7.7, 24.68], [8.95, -14.46, 24.68], [6.93, -13.77, 24.68], [11.22, -8.39, 24.68], [-1.04, -9.08, 24.67], [-0.79, -2.32, 24.67], [-0.12, -0.38, 22.59], [6.87, -13.71, 22.6], [4.8, -13.1, 22.62], [7.66, -11.77, 22.61], [9.73, -12.39, 22.59], [-0.15, -7.09, 22.57], [7.77, -11.75, 20.55], [4.67, -13.12, 20.58], [-0.21, -7.04, 20.45], [9.78, -12.45, 20.49], [8.94, -7.75, 20.51], [-2.22, -6.38, 20.33], [6.96, -7.07, 18.5], [-0.26, -6.98, 18.35], [9.05, -14.39, 17.99], [9.0, -7.75, 18.44], [11.02, -8.54, 18.45], [6.93, -13.91, 18.5]], "relaxed_positions_A": [[-0.0, -8.07, 6.93], [0.95, -6.73, 9.16], [0.0, -8.07, 11.51], [0.95, -6.81, 13.79], [-0.0, -8.43, 16.05], [-0.95, -5.38, 6.93], [-0.0, -4.04, 9.16], [-0.95, -5.38, 11.51], [-0.0, -4.05, 13.73], [-0.89, -5.33, 16.08], [3.8, -10.76, 6.93], [4.75, -9.42, 9.16], [3.8, -10.76, 11.51], [4.76, -9.42, 13.85], [3.68, -10.74, 16.28], [2.85, -8.07, 6.93], [3.8, -6.73, 9.16], [2.85, -8.07, 11.51], [3.8, -6.81, 13.89], [2.65, -8.16, 16.26], [1.9, -5.38, 6.93], [2.85, -4.04, 9.16], [1.9, -5.38, 11.51], [2.86, -4.15, 13.78], [1.72, -5.56, 16.11], [0.95, -2.69, 6.93], [1.9, -1.35, 9.16], [0.95, -2.69, 11.51], [1.91, -1.4, 13.75], [0.84, -2.68, 15.88], [11.41, -8.07, 6.93], [-1.9, -6.73, 9.16], [0.0, 0.0, 11.51], [-1.89, -6.69, 13.8], [-2.69, -7.77, 16.09], [7.61, -13.45, 6.93], [8.56, -12.11, 9.16], [7.61, -13.45, 11.51], [8.56, -12.0, 13.85], [7.81, -13.13, 16.15], [6.65, -10.76, 6.93], [7.61, -9.42, 9.16], [6.66, -10.76, 11.51], [7.6, -9.31, 13.85], [6.77, -10.62, 16.18], [5.7, -8.07, 6.93], [6.65, -6.73, 9.16], [5.71, -8.07, 11.51], [6.68, -6.66, 13.87], [5.77, -8.14, 16.17], [4.75, -5.38, 6.93], [5.7, -4.04, 9.16], [4.75, -5.38, 11.51], [5.7, -4.1, 13.86], [4.7, -5.68, 16.26], [3.8, -2.69, 6.93], [1.9, -9.42, 9.16], [3.8, -2.69, 11.51], [1.93, -9.52, 13.83], [3.64, -3.1, 16.22], [9.51, -10.76, 6.93], [10.46, -9.42, 9.16], [9.51, -10.76, 11.51], [10.44, -9.31, 13.8], [9.66, -10.46, 16.16], [8.56, -8.07, 6.93], [9.51, -6.73, 9.16], [8.56, -8.07, 11.51], [6.68, -14.66, 13.83], [8.78, -7.81, 16.29], [7.61, -5.38, 6.93], [5.7, -12.11, 9.16], [7.61, -5.38, 11.51], [5.7, -12.04, 13.89], [4.8, -13.26, 16.32], [4.94, -6.34, 28.7], [1.77, -7.73, 28.7], [5.49, -4.36, 28.98], [1.22, -9.72, 28.98], [0.35, -5.05, 28.85], [3.5, -3.65, 28.86], [1.28, -9.78, 26.77], [5.42, -4.29, 26.77], [3.37, -3.67, 26.82], [0.49, -5.03, 26.82], [2.56, -5.62, 26.85], [1.29, -3.07, 26.85], [0.63, -5.0, 24.75], [3.23, -3.69, 24.75], [1.21, -3.0, 24.76], [2.64, -5.7, 24.76], [4.66, -6.39, 24.75], [2.05, -7.69, 24.74], [2.71, -5.75, 22.66], [1.13, -2.94, 22.66], [10.49, -10.41, 22.65], [-0.93, -9.05, 22.64], [1.12, -9.65, 22.66], [5.57, -4.41, 22.69], [-0.79, -9.04, 20.56], [10.34, -10.41, 20.58], [5.5, -4.33, 20.61], [1.24, -9.72, 20.58], [0.39, -5.02, 20.36], [3.5, -3.65, 20.49], [9.86, -12.36, 18.43], [5.52, -4.27, 18.52], [3.47, -3.68, 18.38], [0.56, -5.03, 18.16], [2.69, -5.67, 18.54], [1.42, -3.05, 18.37], [7.79, -11.72, 28.7], [4.62, -13.11, 28.7], [8.34, -9.74, 28.98], [6.93, -7.03, 28.98], [3.21, -10.43, 28.85], [6.35, -9.03, 28.86], [6.99, -7.09, 26.77], [8.27, -9.67, 26.77], [6.22, -9.05, 26.82], [3.34, -10.41, 26.82], [5.42, -11.0, 26.85], [4.14, -8.45, 26.85], [3.48, -10.38, 24.75], [6.08, -9.07, 24.75], [4.06, -8.38, 24.76], [5.5, -11.08, 24.76], [7.51, -11.76, 24.75], [4.9, -13.07, 24.74], [5.58, -11.15, 22.67], [3.98, -8.31, 22.67], [1.91, -7.69, 22.66], [4.77, -6.36, 22.68], [6.84, -6.98, 22.69], [8.43, -9.81, 22.67], [4.91, -6.35, 20.62], [1.8, -7.7, 20.59], [8.31, -9.74, 20.6], [6.92, -7.05, 20.61], [3.26, -10.4, 20.56], [6.3, -9.04, 20.51], [1.39, -9.76, 18.49], [8.21, -9.65, 18.51], [6.2, -9.1, 18.32], [3.43, -10.35, 18.48], [5.42, -11.08, 18.57], [4.22, -8.4, 18.57], [-0.77, -9.03, 28.7], [10.33, -10.42, 28.7], [-0.22, -7.05, 28.98], [9.78, -12.41, 28.98], [8.91, -7.74, 28.85], [-2.21, -6.34, 28.86], [-1.57, -4.4, 26.77], [-0.29, -6.98, 26.77], [9.07, -14.43, 26.82], [9.05, -7.72, 26.82], [11.12, -8.31, 26.85], [6.99, -13.83, 26.85], [9.18, -7.69, 24.75], [8.93, -14.45, 24.75], [6.92, -13.76, 24.76], [11.2, -8.39, 24.76], [-1.05, -9.07, 24.75], [-0.8, -2.31, 24.74], [-0.13, -0.38, 22.66], [6.85, -13.71, 22.67], [4.78, -13.1, 22.68], [7.65, -11.76, 22.67], [9.71, -12.37, 22.62], [-0.16, -7.08, 22.6], [7.76, -11.76, 20.6], [4.66, -13.11, 20.62], [-0.23, -7.03, 20.48], [9.78, -12.43, 20.52], [8.93, -7.74, 20.53], [-2.25, -6.36, 20.32], [6.94, -7.05, 18.52], [-0.26, -6.97, 18.36], [9.04, -14.38, 18.02], [8.99, -7.72, 18.47], [11.01, -8.48, 18.44], [6.93, -13.87, 18.5]], "largest_force_eV_per_A": 0.024}, "run_times": ["structure search with the learned potential PET-MAD and D3 (183 atoms): 201 s on 16 vCPUs (AMD EPYC).", "r²SCAN+rVV10 relaxation of a slab in our DFT code, 3 runs (75 to 183 atoms): 32 to 562 s each on 16 vCPUs (AMD EPYC).", "r²SCAN+rVV10 single point of a slab in our DFT code (183 atoms): 326 s on 60 vCPUs (Intel Xeon).", "r²SCAN+rVV10 single point of a slab in our DFT code, 2 runs (75 to 108 atoms): 32 to 143 s each on 16 vCPUs (AMD EPYC, Intel Xeon)."]}